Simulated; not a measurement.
{"conductor": "Al (fcc)", "space_group": "Fm-3m (225)", "shape": "a free-standing (111) film", "atoms_in_the_bare_cut's_repeat": "Al6", "nominal_thickness_nm_at_r²SCAN's_lattice": 1.38, "series": ["The (111) films of Al (fcc)"], "about": "The ballistic conductance counts the channels that are open along the current, with the atoms at rest. It's the most that this perfect periodic structure could pass, with ideal contacts, and isn't a resistivity: a real line conducts far less once it's longer than a mean free path, and roughness can scatter its surface's states most.", "method": "Plane-wave PAW DFT in VASP, in r²SCAN, PBEsol and RPBE, at 450 eV, with the datasets Al, about 15 Å of vacuum and no dipole correction. The structure is r²SCAN's, and in PBEsol and RPBE it's scaled evenly to that method's own bulk volume, without being relaxed again. The self-consistent run, which gives the work function, has a Gaussian smearing of 0.06 eV, and k-points that span 96 Å or more. In its fixed potential we took the bands and their slopes at 930 k-points in r²SCAN, on a mesh that is 3 times as fine near the Fermi level. Our own script then continued each level linearly across its cell of that mesh, found the chemical potential at 300 K, and averaged the number of open channels over the electrons' energies. The bulk's values are calculated likewise, along the same direction. The nominal thickness is that of a layer that holds the conductor's atoms at the bulk's mean volume for an atom. The excess energy is at 0 K, over as much of the bulk crystal as its atoms make. 1 fΩ m² is 10⁻¹⁵ Ω m², and one quantum is 77.5 µS.", "structure_found_by": "It's a flat cut through the crystal. It keeps r²SCAN's bulk lattice along its plane, in the shortest repeat. PBEsol relaxed all its atoms, both as cut and from a shaken start with no symmetry. The shaken one ended no lower, to within 4 meV, so r²SCAN then relaxed the other. Longer repeats and other packings weren't searched, so it needn't be the lowest form, and a real film might reconstruct or break up. r²SCAN's relaxation has 0.1 eV of smearing, and k-points that span 40 Å or more. With those it also tried a start with parallel moments and one with mixed signs. No moment of 0.1 μB stayed that lowers the cell by 3 meV, so the final runs start with no spin.", "tests": "Our sums gave free electrons' exact conductance within 1% in one, two and three dimensions, but they can miscount at a node or a small gap, usually upwards, unless the mesh there is very fine. Several metals' bulk conductances are within about 1% of those that a second code, our DFT code, gave by another method, and CoSi's and CuAl2's within 3%. A finer mesh moved most tested bulks' by at most about 1%. In seven films, of Cu, Ru, Mo, NiAl, MoP, CoSi and NbAs, a cutoff of 600 eV, 5 Å more vacuum, denser k-points or a finer mesh for the bands moved r²SCAN's conductance by at most 1.1%, its excess energy by 0.4% and its work function by 0.03 eV (0.7%). ", "lab_check": "The conductance hasn't been checked against measurements. The work functions missed our check, on 24 clean faces of ten elements, in films of 1.5 nm or more, against Derry, Kern and Worth's recommended values (as arXiv:1902.07811 quotes them). On average r²SCAN's were 0.28 eV (5.9%) off, PBEsol's 0.20 eV (4.2%) and RPBE's 0.41 eV (8.7%), mostly too low, where our mark was 5%. Their changes between faces were 38 to 43% off, against a mark of 35%, though about 89% had the right sign.", "results": {"r²SCAN": {"ballistic_conductance_along": {"[10-1]": {"in_quanta_of_2e2_over_h_per_nm_of_width": 23.8, "per_area_of_the_cross_section_per_fOhm_m2": 1.33, "the_bulk's_per_fOhm_m2": 1.37, "over_the_bulk's": 0.971, "quanta_with_the_chemical_potential_shifted_by_eV": {"-0.2": 24.0, "-0.1": 23.7, "+0.1": 22.9, "+0.2": 22.3}, "conductivity_over_the_bulk's_if_all_states_had_one_lifetime": 0.791}, "[1-21]": {"in_quanta_of_2e2_over_h_per_nm_of_width": 24.6, "per_area_of_the_cross_section_per_fOhm_m2": 1.38, "the_bulk's_per_fOhm_m2": 1.42, "over_the_bulk's": 0.968, "quanta_with_the_chemical_potential_shifted_by_eV": {"-0.2": 25.0, "-0.1": 24.6, "+0.1": 23.6, "+0.2": 23.1}, "conductivity_over_the_bulk's_if_all_states_had_one_lifetime": 0.791}}, "density_of_states_at_the_chemical_potential_per_eV_and_atom_of_the_conductor": 0.435, "the_bulk's_density_of_states": 0.375, "work_function_eV": 4.07, "excess_energy_eV_per_atom": 0.134, "excess_energy_per_nominal_surface_J_m2": 0.93}, "PBEsol": {"lengths_scaled_by": 1.0072, "ballistic_conductance_along": {"[10-1]": {"in_quanta_of_2e2_over_h_per_nm_of_width": 24.9, "per_area_of_the_cross_section_per_fOhm_m2": 1.39, "the_bulk's_per_fOhm_m2": 1.46, "over_the_bulk's": 0.952, "quanta_with_the_chemical_potential_shifted_by_eV": {"-0.2": 24.2, "-0.1": 24.6, "+0.1": 24.1, "+0.2": 23.0}, "conductivity_over_the_bulk's_if_all_states_had_one_lifetime": 0.799}, "[1-21]": {"in_quanta_of_2e2_over_h_per_nm_of_width": 25.8, "per_area_of_the_cross_section_per_fOhm_m2": 1.44, "the_bulk's_per_fOhm_m2": 1.5, "over_the_bulk's": 0.959, "quanta_with_the_chemical_potential_shifted_by_eV": {"-0.2": 24.9, "-0.1": 25.6, "+0.1": 24.8, "+0.2": 23.7}, "conductivity_over_the_bulk's_if_all_states_had_one_lifetime": 0.799}}, "density_of_states_at_the_chemical_potential_per_eV_and_atom_of_the_conductor": 0.452, "the_bulk's_density_of_states": 0.405, "work_function_eV": 4.1, "excess_energy_eV_per_atom": 0.14, "excess_energy_per_nominal_surface_J_m2": 0.97}, "RPBE": {"lengths_scaled_by": 1.0187, "ballistic_conductance_along": {"[10-1]": {"in_quanta_of_2e2_over_h_per_nm_of_width": 24.6, "per_area_of_the_cross_section_per_fOhm_m2": 1.36, "the_bulk's_per_fOhm_m2": 1.44, "over_the_bulk's": 0.94, "quanta_with_the_chemical_potential_shifted_by_eV": {"-0.2": 23.7, "-0.1": 24.2, "+0.1": 24.0, "+0.2": 22.8}, "conductivity_over_the_bulk's_if_all_states_had_one_lifetime": 0.793}, "[1-21]": {"in_quanta_of_2e2_over_h_per_nm_of_width": 25.5, "per_area_of_the_cross_section_per_fOhm_m2": 1.4, "the_bulk's_per_fOhm_m2": 1.48, "over_the_bulk's": 0.947, "quanta_with_the_chemical_potential_shifted_by_eV": {"-0.2": 24.3, "-0.1": 25.1, "+0.1": 24.7, "+0.2": 23.5}, "conductivity_over_the_bulk's_if_all_states_had_one_lifetime": 0.793}}, "density_of_states_at_the_chemical_potential_per_eV_and_atom_of_the_conductor": 0.455, "the_bulk's_density_of_states": 0.411, "work_function_eV": 3.97, "excess_energy_eV_per_atom": 0.111, "excess_energy_per_nominal_surface_J_m2": 0.75}}, "agreement_on_the_conductance_per_area": {"[10-1]": {"range_across_methods_as_percent_of_their_mean": 4, "it_is": "within 3% of the bulk's in at least one method"}, "[1-21]": {"range_across_methods_as_percent_of_their_mean": 4, "it_is": "below the bulk's in every method"}}, "inside_the_film": {"about": "In r²SCAN. The shares of the conductance along [10-1] weigh each state by its projections on the atoms' spheres, which favour d orbitals.", "layers": 6, "spacings_of_the_top_layers_in_the_bulk_and_here_A": [[2.303, 2.323], [2.303, 2.299], [2.303, 2.321]], "percent_of_the_conductance_by_layer_from_the_top": [["Al", 17.9], ["Al", 16.5], ["Al", 15.6], ["Al", 15.6], ["Al", 16.5], ["Al", 17.9]]}, "structure_in_r²SCAN": {"repeat_A": [[2.8202, 0.0, 0.0], [1.4101, 2.4424, 0.0]], "currents'_directions": {"[10-1]": [1.0, 0.0, 0.0], "[1-21]": [0.0, -1.0, 0.0]}, "atoms_A": [["Al", 2.82, 1.628, 7.467], ["Al", 1.41, 0.814, 9.791], ["Al", 0.0, 0.0, 12.089], ["Al", 2.82, 1.628, 14.411], ["Al", 1.41, 0.814, 16.709], ["Al", 0.0, 0.0, 19.033]]}, "run_times": ["r²SCAN relaxation of a bulk crystal, in VASP, 2 runs (1 atoms): 12 to 28 s each on 16 vCPUs (AMD EPYC).", "r²SCAN bands of a bulk crystal, in VASP (1 atoms): 173 s on 16 vCPUs (AMD EPYC).", "PBEsol relaxation of a bulk crystal, in VASP, 2 runs (1 atoms): 6 to 7 s each on 16 vCPUs (AMD EPYC).", "PBEsol bands of a bulk crystal, in VASP (1 atoms): 65 s on 16 vCPUs (AMD EPYC).", "RPBE relaxation of a bulk crystal, in VASP, 2 runs (1 atoms): 6 to 8 s each on 16 vCPUs (AMD EPYC).", "RPBE bands of a bulk crystal, in VASP (1 atoms): 56 s on 16 vCPUs (AMD EPYC).", "PBEsol relaxation of a film, in VASP, 2 runs (6 atoms): 25 to 71 s each on 16 vCPUs (AMD EPYC, Intel Xeon).", "r²SCAN relaxation of a film, in VASP (6 atoms): 70 s on 16 vCPUs (AMD EPYC).", "r²SCAN single point of a film, in VASP, 2 runs (6 atoms): 81 to 115 s each on 16 vCPUs (AMD EPYC).", "r²SCAN bands of a film, in VASP (6 atoms): 802 s on 16 vCPUs (Intel Xeon).", "r²SCAN single point of a bulk crystal, in VASP (1 atoms): 369 s on 16 vCPUs (Intel Xeon).", "PBEsol bands of a film, in VASP (6 atoms): 263 s on 16 vCPUs (Intel Xeon).", "PBEsol single point of a bulk crystal, in VASP (1 atoms): 59 s on 16 vCPUs (AMD EPYC).", "RPBE bands of a film, in VASP (6 atoms): 351 s on 16 vCPUs (AMD EPYC).", "RPBE single point of a bulk crystal, in VASP (1 atoms): 100 s on 16 vCPUs (Intel Xeon)."]}